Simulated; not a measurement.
{"formula": "AgRuO3", "space_group": "R-3", "property": "shifts of the vibrations at Γ with pressure", "method": {"name": "harmonic modes at Γ, from force constants by displacements in r²SCAN, in cells with 2% less and more volume, with the shape and atoms relaxed, in the same magnetic order", "program": "The DFT code, with our own scripts for the modes and their slopes", "known_error": "We haven't tested a magnet's slopes against measurement, but in 14 insulators without moments, half of 62 measured slopes, all under 10 cm⁻¹ per GPa, were met within 0.4."}, "notes": ["A Grüneisen parameter is −d ln ν/d ln V, and a slope is that times the frequency over the bulk modulus, both at zero pressure and 0 K.", "In our tests, two codes' Grüneisen parameters differed by up to 0.15 for lines above 170 cm⁻¹, and mostly by up to 0.4 for those from 90 to 150, and none under 90 was compared. For a line near 90 cm⁻¹ that pressure softens fast, they were −5.9 and −4.4.", "Polar modes are taken at their transverse frequencies.", "The remaining notes are on the crystal's structure and ground state.", "r²SCAN can choose the wrong magnetic order, or give one to a crystal that really has none."], "caution": "Some of these results are doubtful; see the notes after them.", "values": {"highest_mode_slope_cm-1_per_GPa": 2.3, "highest_mode_gruneisen_parameter": 0.38, "least_gruneisen_parameter_of_modes_from_50_cm-1": 0.15, "modes": [{"frequency_cm-1": 89, "symmetry": "Ag", "allowed_in": "Raman", "gruneisen_parameter": 3.0, "slope_cm-1_per_GPa": 2.6, "kinetic_energy_and_motion": "Ag 97%"}, {"frequency_cm-1": 92, "symmetry": "Eg", "allowed_in": "Raman", "gruneisen_parameter": 3.4, "slope_cm-1_per_GPa": 3.0, "kinetic_energy_and_motion": "Ag 99%"}, {"frequency_cm-1": 107, "symmetry": "Eu", "allowed_in": "infrared", "gruneisen_parameter": 3.7, "slope_cm-1_per_GPa": 3.9, "kinetic_energy_and_motion": "Ag 58%, Ru 30%"}, {"frequency_cm-1": 123, "symmetry": "Au", "allowed_in": "infrared", "gruneisen_parameter": 3.9, "slope_cm-1_per_GPa": 4.7, "kinetic_energy_and_motion": "Ag 54%, O 26%, Ru 20%"}, {"frequency_cm-1": 171, "symmetry": "Ag", "allowed_in": "Raman", "gruneisen_parameter": 0.34, "slope_cm-1_per_GPa": 0.6, "kinetic_energy_and_motion": "Ru 94%"}, {"frequency_cm-1": 206, "symmetry": "Eg", "allowed_in": "Raman", "gruneisen_parameter": 0.15, "slope_cm-1_per_GPa": 0.3, "kinetic_energy_and_motion": "O 91%"}, {"frequency_cm-1": 268, "symmetry": "Au", "allowed_in": "infrared", "gruneisen_parameter": 0.88, "slope_cm-1_per_GPa": 2.3, "kinetic_energy_and_motion": "O 82%"}, {"frequency_cm-1": 299, "symmetry": "Eu", "allowed_in": "infrared", "gruneisen_parameter": 0.26, "slope_cm-1_per_GPa": 0.8, "kinetic_energy_and_motion": "O 90%"}, {"frequency_cm-1": 318, "symmetry": "Eg", "allowed_in": "Raman", "gruneisen_parameter": 0.21, "slope_cm-1_per_GPa": 0.7, "kinetic_energy_and_motion": "Ru 80%, O 20%"}, {"frequency_cm-1": 333, "symmetry": "Ag", "allowed_in": "Raman", "gruneisen_parameter": 0.65, "slope_cm-1_per_GPa": 2.1, "kinetic_energy_and_motion": "O 99%"}, {"frequency_cm-1": 444, "symmetry": "Eu", "allowed_in": "infrared", "gruneisen_parameter": 1.06, "slope_cm-1_per_GPa": 4.6, "kinetic_energy_and_motion": "O 80%, Ru 20%; stretches Ru–O"}, {"frequency_cm-1": 459, "symmetry": "Ag", "allowed_in": "Raman", "gruneisen_parameter": 0.93, "slope_cm-1_per_GPa": 4.2, "kinetic_energy_and_motion": "O 96%; stretches Ru–O"}, {"frequency_cm-1": 480, "symmetry": "Eu", "allowed_in": "infrared", "gruneisen_parameter": 1.05, "slope_cm-1_per_GPa": 4.9, "kinetic_energy_and_motion": "O 98%; stretches Ru–O"}, {"frequency_cm-1": 508, "symmetry": "Eg", "allowed_in": "Raman", "gruneisen_parameter": 0.4, "slope_cm-1_per_GPa": 2.0, "kinetic_energy_and_motion": "O 99%; stretches Ru–O"}, {"frequency_cm-1": 520, "symmetry": "Au", "allowed_in": "infrared", "gruneisen_parameter": 0.64, "slope_cm-1_per_GPa": 3.2, "kinetic_energy_and_motion": "O 73%, Ru 27%; stretches Ru–O"}, {"frequency_cm-1": 555, "symmetry": "Eg", "allowed_in": "Raman", "gruneisen_parameter": 0.93, "slope_cm-1_per_GPa": 5.0, "kinetic_energy_and_motion": "O 90%; stretches Ru–O"}, {"frequency_cm-1": 591, "symmetry": "Ag", "allowed_in": "Raman", "gruneisen_parameter": 0.4, "slope_cm-1_per_GPa": 2.3, "kinetic_energy_and_motion": "O 100%; stretches Ru–O"}, {"frequency_cm-1": 623, "symmetry": "Au", "allowed_in": "infrared", "gruneisen_parameter": 0.38, "slope_cm-1_per_GPa": 2.3, "kinetic_energy_and_motion": "O 100%; stretches Ru–O"}], "bulk_modulus_GPa": 102, "percent_change_of_axes_for_1_percent_of_volume": {"a": 0.14, "c": 0.72}}, "structure": {"cell": {"a": 5.244, "c": 15.988}, "sites": [["Ag", "6c", 0, 0, 0.1382], ["Ru", "6c", 0, 0, 0.3377], ["O", "18f", 0.0065, 0.3843, 0.9334]], "relaxed_in": "r²SCAN", "starting_structure": "a calculated one from the Open Quantum Materials Database"}, "ground_state": {"method": "r²SCAN", "program": "dft", "energy_above_hull_meV_per_atom": 0, "magnetic_order": "antiferromagnetic"}, "notes_on_the_results": {"notes": ["In its harmonic spectrum, by frozen waves, a mode at Γ or on the zone's boundary is too soft, beside the calculation's noise, to be sure of its frequency or that it's real.", "The remaining notes are on the crystal's structure and ground state.", "Without a U, the gap in r²SCAN of a compound with moments on an open d shell can be several times too narrow.", "The ground state leaves out spin–orbit coupling, which is strong on Ru, and can change or remove the moments, and with them the order and any gap."]}, "run_times": {"this_property": ["r²SCAN relaxation in a fixed cell, 5 runs (10 atoms, 320 k-points, spin-polarised): from 15 s (3 steps) to 26 s (5 steps) on 16 vCPUs (AMD EPYC), summing to 1.7 min.", "r²SCAN finite-difference Γ-point phonons with their ground state, 3 runs (10 atoms, 320 k-points, spin-polarised): 2.1 to 7.3 min each on 16 vCPUs, summing to 15 min.", "Together these used 4.3 vCPU-hours."]}}